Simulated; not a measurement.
{"film": "amorphous In–Ga–Zn oxide (In:Ga:Zn = 1:3:6)", "defect": "an oxygen vacancy", "method": "Plane-wave PAW DFT in VASP 6.6.1, with the potentials In_d, Ga_d_GW, Zn, O and H, at 450 eV, in a periodic amorphous cell of about 72 metal atoms, made self-consistent at the one k-point (¼, ¼, ¼). Each run begins with a rough one in PBEsol, which in a charged cell gives a BRMIX warning, as it starts from neutral atoms. Every run is a single point at a structure that r²SCAN relaxed in our DFT code, in a cell that a learned potential had quenched. A defect's structure is a minimum from a search about one site. It needn't be the lowest there, nor its charge the stable one. The cell has one defect for about 100 O, and a uniform background cancels any charge. Its O are matched to the perfect film's by the least movement, which also names any vacant site, and a distance from the defect is from the nearest of that site and its H. r²SCAN and LAK are meta-GGAs, and HSE06 is a screened hybrid. A shift is a core electron's binding energy, as XPS sees it, less its element's mean in the perfect cell. An initial-state shift has no hole, and is that of the depth of r²SCAN's 1s level, for the metals too. A shift with the hole comes from the cost in total energy of taking an electron from one atom's O 1s, In 3d, Ga 2p or Zn 2p shell and out of the cell, while the valence electrons relax, without spin, and the atoms and the other core electrons are held. That cost less the 1s level's depth is set against its mean over eight O, or two atoms of that metal, drawn at random from the perfect cell, and the difference is added to the initial-state shift. A defect's cell is aligned with the perfect one on the levels of the half of the atoms that lie furthest from the defect. The atoms described are any hydroxyl's O, the nearest metal to any H on metal and, where electrons are trapped, the nearby metal or pair of metals whose spheres gain most s electrons in r²SCAN. Beside an H, those must also match the metals that hold the electrons in our DFT code. If that leaves no O or no metal, the most changed one is added, which is that within 4 Å whose 1s level the defect moves most, up or down. In, Ga and Zn count as bonded to O within 2.65, 2.35 and 2.5 Å, and to H within 2.45, 2.2 and 2.25, and H to O within 1.3.", "film's_making": "The film is modelled by 8 cubic, periodic and stoichiometric cells of 154 atoms, with no surface and no hydrogen of their own. A learned potential cooled each from a melt, at 10 K/ps from 1,900 to 700 K, at no pressure. r²SCAN relaxed the cells to zero pressure, though a cube keeps a shear stress of about 1 GPa, and aged them: it put a vacancy (neutral, and +2) or a proton at each O, or a hydride beside each metal atom, relaxed, undid that and relaxed again, and kept any form that was over 0.04 eV lower with no O–O or metal–metal bond. A wider search can still find lower ones. A sputtered or ALD film isn't made so, and its structure may differ.", "known_errors": "An initial-state shift can have the wrong sign beside a defect: in our first 450 or so defects, r²SCAN's hole added 0.4 to 1.0 eV at a hydroxyl, and took 0.3 to 1.0 eV from a metal with trapped electrons, 0.2 ± 0.1 from a hydride's metal and 0.1 ± 0.2 from an O beside a vacancy. Beside a charged defect that was alone, with no free carriers, the shifts would be roughly 0.2 eV higher for each positive charge and lower for each negative one, which can be 100% of them, and that isn't added. The few drawn atoms leave the zero of the shifts with a hole unsure by about 0.04 eV, or 8% of a shift of 0.5 eV. In five defects' cells, a cutoff of 600 eV or four k-points moved r²SCAN's shifts by at most 0.01 eV, or 2% of their mean size. Between gases, such shifts were within about 5% of those of PySCF with all electrons, though each metal had only two or three gases. No larger cell was tried, and no second code has repeated a film.", "lab_check": "Against hydroxyls' measured O 1s shifts in eight crystalline hydroxides and oxyhydroxides, r²SCAN's were 14% (0.16 eV) off on average, mostly too small, which passes our bar of 25%. LAK's and HSE06's were 12% off. In amorphous InGaZnO₄, ZnGa₂O₄ and ZnAl₂O₄, seven separations of O 1s from a metal's line, less the same in that metal's own oxide, were 92% (0.23 eV) off in r²SCAN, which misses that bar, though the sources themselves scatter by 0.1 to 0.3 eV. The shifts of metal–metal bonds in GaSe and InSe had the right sign and were 33% too small, but are too few for a test. No shift at a vacancy or a hydride was checked.", "series": "XPS shifts: oxygen vacancies in amorphous In–Ga–Zn oxide (In:Ga:Zn = 1:3:6)", "cell": {"name": "cell 5, site 106", "atoms_with_no_defect": "In7 Ga21 Zn42 O84", "side_Å": 12.36, "film's_density_g/cm³": 5.44}, "charge": "+2", "metals_about_the_vacant_site_in_the_perfect_film": "Ga2Zn", "atoms_within_4_Å_of_the_defect_or_described_below,_by_their_numbers_in_this_cell,_xyz_in_Å": "the vacant site: 0.00 0.00 0.00; O 124: 0.01 -1.40 0.83; Ga 21: -0.85 0.07 1.62; O 90: -0.23 0.64 -1.72; Zn 32: 1.48 0.74 -0.96; O 140: 2.29 -0.02 0.64; O 130: -1.19 1.82 1.26; Ga 19: 1.78 -1.85 0.82; O 98: -2.28 -1.12 1.74; In 6: -1.49 -2.70 0.21; Zn 34: -0.93 2.42 -1.78; O 100: 0.80 2.98 -0.81; O 88: 0.15 0.28 3.19; In 0: -0.89 -0.71 -3.06; Zn 57: 1.54 2.75 0.90; O 150: -1.43 -2.34 -1.86; O 70: 1.96 -2.73 -0.78; Zn 36: 0.43 -3.17 -2.01; O 142: 1.21 -1.65 -3.19; Ga 10: -2.89 2.31 0.84; O 78: 2.81 1.81 -1.96", "about_this_form": ["A wider search in r²SCAN has since found a lower form at this site and charge."], "atoms": [{"line": "O 1s of atom 88", "is": "the most changed O within 4 Å", "neighbours_(and_how_many_O_each_metal_has)": "Ga at 1.84 Å (4 O), Zn at 1.84 Å (3 O), Ga at 1.87 Å (4 O)", "from_the_defect_Å": 3.2, "in_the_perfect_film": "Ga at 1.83 Å (4 O), Ga at 1.83 Å (4 O), Zn at 1.95 Å (4 O)", "moved_from_there_Å": 0.17, "initial-state_shift_in_r²SCAN_eV": 0.44, "of_which_the_change_from_the_perfect_film_eV": 0.55, "shift_with_the_hole_eV": {"r²SCAN": 0.77, "LAK": 0.78, "HSE06": 0.79}}, {"line": "Zn 2p of atom 57", "is": "the most changed metal within 4 Å", "neighbours": "O at 1.88, 1.93 and 1.99 Å; nearest metal Zn at 2.73 Å", "from_the_defect_Å": 3.28, "in_the_perfect_film": "O at 2.00, 2.01, 2.01 and 2.19 Å; nearest metal Zn at 2.68 Å", "moved_from_there_Å": 0.61, "initial-state_shift_in_r²SCAN_eV": 1.18, "of_which_the_change_from_the_perfect_film_eV": 0.48, "shift_with_the_hole_eV": {"r²SCAN": 0.97, "LAK": 1.01, "HSE06": 1.03}}], "other_atoms_within_4_Å": {"columns": "the atom (and its neighbours), its distance from the defect in Å, its initial-state shift in r²SCAN, and the change in that from the perfect film, in eV", "rows": ["O 124 (InGa2, was InGaZn) 1.63 -0.12 0.21", "Ga 21 (4 O) 1.83 0.04 -0.01", "O 90 (InZn2, was InZn3) 1.85 -0.74 -0.15", "Zn 32 (4 O) 1.91 0.27 0.23", "O 140 (GaZn2) 2.38 -0.04 -0.08", "O 130 (Ga2, was Ga2Zn) 2.51 -0.13 -0.36", "Ga 19 (4 O) 2.69 -0.18 -0.10", "O 98 (InGa2) 3.08 -0.16 -0.38", "In 6 (6 O) 3.09 -0.06 -0.23", "Zn 34 (4 O, was 5 O) 3.15 -0.32 -0.43", "O 100 (GaZn3) 3.19 -0.21 -0.01", "In 0 (5 O) 3.26 -0.43 0.01", "O 150 (In2Zn2) 3.31 -0.50 -0.14", "O 70 (GaZn3) 3.44 -0.45 -0.39", "Zn 36 (5 O) 3.78 -0.46 -0.31", "O 142 (In2Zn2) 3.79 -0.53 0.03", "Ga 10 (4 O) 3.79 0.09 -0.17", "O 78 (InGaZn2) 3.88 0.07 -0.09"]}, "initial-state_shifts_in_r²SCAN_of_the_cell's_83_O": {"mean_change_from_the_perfect_film_of_the_11_within_4_Å_eV": -0.07, "greatest_eV": {"here": 1.0, "at_the_same_sites_in_the_perfect_film": 1.12}, "number_over_+0.8_eV": {"here": 2, "at_the_same_sites_in_the_perfect_film": 2}}, "rough_addition_to_the_shifts_beside_the_defect_if_it_were_alone,_with_no_background_or_free_carriers,_as_a_point_charge_in_the_film's_calculated_static_permittivity_eV": 0.46, "mean_seconds_for_one_hole_on_16_vCPUs,_with_the_last_two_starting_from_r²SCAN's_orbitals": {"the start in PBEsol": 308, "r²SCAN": 392, "LAK": 514, "HSE06": 3288}, "run_times": ["r²SCAN ground state, with core levels and field gradients, in VASP, 2 runs (153 to 154 atoms): 407 to 549 s each on 16 vCPUs (AMD EPYC, Intel Xeon).", "single points with a core hole in r²SCAN, then LAK, then HSE06, in VASP, 2 runs (153 atoms): 3,695 to 5,313 s each on 16 vCPUs (AMD EPYC).", "LAK ground state, with core levels and field gradients, in VASP (153 atoms): 701 s on 16 vCPUs (AMD EPYC).", "HSE06 ground state, with core levels and field gradients, in VASP (153 atoms): 3,565 s on 16 vCPUs (AMD EPYC)."]}